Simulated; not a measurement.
{"formula": "KUBr6", "space_group": "Cc", "property": "band gap", "method": {"name": "HSE06, without phonons or spin–orbit coupling", "program": "dft", "known_error": "We have no test on such magnets, and in our tests on four magnetic dioxides of actinides HSE06 missed the measured gap by 0.3 eV on average."}, "notes": ["Whether the gap is direct is judged in the zone of the magnetic cell, which is twice as large as the crystal's primitive cell and folds its bands.", "Spin–orbit coupling, which is left out, splits a partly filled f shell, and may change this gap markedly.", "The remaining notes are on the crystal's structure and ground state.", "A partly filled 5f shell has several states in r²SCAN, and a calculation can end in one that is up to 0.1 eV per atom above the lowest, with another gap and another ranking of the magnetic orders.", "The ground state's moments on uranium are the spins alone, without the orbital moments that spin–orbit coupling brings. The real moments on uranium, and their order, may be quite different, or they may vanish.", "r²SCAN puts the filled 5f levels of uranium too high and the empty ones too low, so the real gap may be much wider than r²SCAN's, as it was by 1.5 to 2 eV in our tests of three dioxides.", "r²SCAN+rVV10 can choose the wrong magnetic order, or give one to a crystal that really has none."], "caution": "The crystal's structure or ground state is in some doubt; see the notes after the results.", "structure": {"cell": {"a": 7.504, "b": 12.882, "c": 12.673, "beta": 103.12}, "sites": [["K", "4a", 0, 0.0931, 0], ["U", "4a", 0.0315, 0.4266, 0.0923], ["Br", "4a", 0.0587, 0.4023, 0.4754], ["Br", "4a", 0.2025, 0.3166, 0.9632], ["Br", "4a", 0.2085, 0.1202, 0.459], ["Br", "4a", 0.3612, 0.4671, 0.2256], ["Br", "4a", 0.3586, 0.0451, 0.2099], ["Br", "4a", 0.4885, 0.2428, 0.706]], "relaxed_in": "r²SCAN+rVV10", "starting_structure": "a guess, made by putting other elements into another crystal's structure, and relaxing or resizing it with learned potentials"}, "values": {"band_gap_eV": 2.91, "gap_type": "indirect, but nearly direct", "least_direct_gap_eV": 2.93, "band_gap_with_spin_orbit_eV": null}, "ground_state": {"method": "r²SCAN+rVV10", "program": "dft", "energy_above_hull_meV_per_atom": 0, "band_gap_eV": 1.56, "band_gap_with_spin_orbit_eV": 1.32, "magnetic_order": "antiferromagnetic"}, "notes_on_the_results": {"notes": ["HSE06 with spin–orbit coupling isn't set up here for magnets. The change that the coupling makes in r²SCAN+rVV10 would leave a gap of 2.67 eV, but what it does to this partly filled shell there needn't hold in HSE06.", "The remaining notes are on the crystal's structure and ground state.", "The crystal's relaxation moved far from the starting structure.", "The crystal's strongest bonds, judged by their lengths, formed layers before its relaxation, and now form a three-dimensional network."]}, "run_times": {"this_property": ["HSE06 single point with band energies, 2 runs (32 atoms, 4 k-points, bands at 6 k-points, spin-polarised): 16 to 17 min each on 32 vCPUs (Intel Xeon).", "PBEsol+U single point, 2 runs (32 atoms, 4 k-points, spin-polarised): 70 to 72 s each on 4 vCPUs (Intel Xeon).", "PBEsol+U search for the lowest filling of the orbitals (32 atoms, 4 k-points, spin-polarised, light settings): 4.1 min on 4 vCPUs (Intel Xeon).", "Together these used 18 vCPU-hours."]}}